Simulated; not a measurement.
{"formula": "Y3Sc", "space_group": "P6_3/mmc", "property": "electric field gradients and quadrupole couplings", "method": {"name": "r²SCAN", "program": "dft", "known_error": "In our tests on 74 crystals, none a known magnet or with a U, 83 quadrupole couplings lay typically 10% from the measured ones, but small ones can be far off, and in four salts with nearly degenerate d orbitals Fe's Mössbauer splittings were mostly 1.6 to 3 times too large."}, "notes": ["The gradients are for atoms at rest. Vzz is the tensor's principal value of largest size. A coupling is the size of eQVzz/h, for the isotope's tabulated quadrupole moment Q (Stone, IAEA, INDC(NDS)-0833, 2021).", "The gradients are those of the magnetic state, whose order, uneven filling of the orbitals or slight distortion can give a site a gradient or an asymmetry that the structure's symmetry forbids. Where it makes a site's atoms differ, the largest is given. An NQR line leaves out the hyperfine field of that order, which would split it.", "The remaining notes are on the crystal's structure and ground state.", "r²SCAN can give a metal moments that are too large, or that the real one lacks, and can choose the wrong order."], "caution": "Some of these results are doubtful; see the notes after them.", "values": {"sites": {"Y": {"Vzz_1e21_V_per_m2": -0.77, "asymmetry": 0.8}, "Sc": {"Vzz_1e21_V_per_m2": 0.07, "asymmetry": 0.0, "Vzz_axis": "along c", "isotope": "45Sc", "quadrupole_coupling_size_MHz": 0.373, "highest_NQR_line_MHz": 0.08}}}, "structure": {"cell": {"a": 7.116, "c": 5.734}, "sites": [["Y", "6h", 0.8302, 0.6604, 0.25], ["Sc", "2c", "1/3", "2/3", 0.25]], "relaxed_in": "r²SCAN", "starting_structure": "a calculated one from the Alexandria database"}, "ground_state": {"method": "r²SCAN", "program": "dft", "energy_above_hull_meV_per_atom": 23, "magnetic_order": "ferromagnetic"}, "notes_on_the_results": {"notes": ["At Y, a coarser mesh of k-points may change the gradient by up to a quarter, or by 0.04 × 10²¹ V/m² where it is small."]}, "run_times": {"this_property": ["r²SCAN single point with electric field gradients, 2 runs (8 atoms, spin-polarised): 27 s (891 k-points) and 53 s (2,016 k-points) on 16 vCPUs (AMD EPYC)."]}}